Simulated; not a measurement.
{"step": "SiH(CH3)3* → Si(CH3)3* + H*", "covered_by": "(Cp)*, 4 in the cell, or 2.3 a nm²", "abbreviations": {"Cp": "cyclopentadienyl, C5H5"}, "face": "Mo(110)", "about": "Part of a network of reactions for the thermal atomic layer deposition of Mo on itself. The slab was cut from the crystal at rev-vdW-DF2's lattice (a = 3.149 Å), and is 6.7 Å thick, with its lowest 50% of atoms held. In rev-vdW-DF2's tests of this slab with Cl, CO and an adatom, a finer k-mesh than the energies' moved an energy of adsorption by up to 0.03 eV (1.5%), a wider cell (where the site was the same) by 0.02 eV (0.8%), and more held layers by 0.02 eV (0.9%), where the percentages are of those energies' mean size. ", "method": "Plane-wave PAW DFT in our DFT code. rev-vdW-DF2 made the structures and vibrations, from starts that learned potentials proposed, and r²SCAN+rVV10, optB88-vdW and RPBE are single points on those structures. optB88-vdW is close kin to rev-vdW-DF2, so their agreement shows little. RPBE has no dispersion, so it binds large fragments too weakly, to the slab and to each other. A star marks what is adsorbed. Energies are electronic, with no zero-point energy unless they say so. PET-MAD ran with D3 dispersion. The slab is Mo100, with its lowest 50 atoms held, in a cell of 1.75 nm² by 25 Å, with a dipole correction. Its k-mesh is 2×2 shifted for structures and 3×3 for energies, which are extrapolated from a Gaussian smearing of 0.2 eV. Each energy had a search for lower electronic states. rev-vdW-DF2's also tested for a magnet, and the other methods have spin only where it found one. In a bond or a structure the slab's atoms are marked (s) and the layer's (l), and z is from the slab's highest atom under the layer alone. Atoms count as bonded within 1.22 times the sum of their covalent radii plus 0.1 Å, and hollows of different stacking aren't told apart. Wavenumbers are with the slab held still, so by the reduced mass the stretch of a bond to one of its atoms is too low, by up to about half where that atom is much the lighter. The layer is held still too, so the stretch of a heavy atom's bond to one of its light atoms can be several times too low. The layer's copies are spectators, and whatever the equation names is added to them. Every structure has that same count, which stay whole on the slab but are arranged anew, and its energy is taken against the layer alone, as its own search arranged it, which needn't be the lowest way. What is added can squeeze the spectators into the rest of a small cell, which can cost more than on a wide face at this coverage. Only a metal atom that is added, bare or in a complex, may bond to spectators, and not if one of its ligands is their like. Any other bond to one counts as another species, and so as another step. Whether such a layer would form, or last at a process's temperature, isn't tested here. Each reactant and product is at its lowest found, in a cell of its own with the whole layer. But SiH(CH3)3* was sought by landing the free molecule, so a lower form may lie behind a barrier. A path may pass through such a form, and the values still count from the given one.", "the_layer_alone_in_rev-vdW-DF2": {"copies_by_their_bonds": {"C to 1 Mo; C to 2 Mo (×4)": 4}}, "search": "The learned potential PET-MAD began 18 scans and 40 guesses with the bonds half made, tried tops in 96 further arrangements of the spectators, and refined the lowest. DFT tried 2 of its lowest paths, and a lower one may exist. Moves between sites, of the spectators too, are taken to be faster than the step.", "known_errors": ["Against 15 barriers of small molecules on Ru, Rh, Ir and NiAl, derived from measurements (three are those of functionals that match molecular beams, one of them RPBE), the mean absolute error was 0.41 eV (46% of the mean size) in rev-vdW-DF2, 0.50 (55%) in r²SCAN+rVV10, 0.35 (39%) in optB88-vdW and 0.16 (18%) in RPBE. On average rev-vdW-DF2 put the 7 from the gas 0.56 eV (77%) too low, the 5 splittings on the surface 0.29 eV (31%) too low and the 3 recombinations 0.28 eV (22%) too high. In rev-vdW-DF2, 29 differences between them of over 0.2 eV (0.87 on average) were 58% off, and 86% had the right sign. So rev-vdW-DF2 missed our pass mark (0.2 eV and 25%, with differences under 50% off and 85% right in sign). RPBE met it. Trends between faces are barely tested. No measured case had a halogen, a precursor or a large ligand, or was on Mo or a silicide.", "That check is of clean faces. Among spectators only two values were checked, water's binding among O on Ru and CO's barrier to burning among O on Rh (with 0.44 of a layer, against the measured 0.5), and the mean absolute error was 0.18 eV (20% of the mean size) in rev-vdW-DF2, 0.33 (37%) in r²SCAN+rVV10, 0.18 (21%) in optB88-vdW and 0.27 (30%) in RPBE. These are too few for a pass.", "A lower arrangement may exist. A fragment that is no step's reactant has seldom had such a start.", "Of 161 random states and tops on covered faces, a search twice as long from another seed found one lower by over 0.1 eV for 29 (18%), by 1.12 eV at most, and only a higher one for 25. It found one for 1 of the 2 that had none.", "In 14 random cases with no spin in the narrower cells, VASP's r²SCAN+rVV10 gave the saddles' heights over their two ends within 0.008 eV of this program's on average (1.0% of their mean size), and 0.04 eV at worst."], "outcome": "The top is a saddle that was converged on DFT's forces, with a negative curvature along its mode. DFT relaxations from its two sides gave the structures before and after it. Those could stop at 0.05 eV/Å, so either may be a shelf and no true minimum.", "top_above_the_reactants_eV": {"covered": {"rev-vdW-DF2": 0.08, "r²SCAN+rVV10": 0.02, "optB88-vdW": 0.12, "RPBE": 0.27, "range": "0.25 eV, 204% of their mean size (0.10 eV without RPBE)"}}, "top_above_the_free_molecule_eV": {"covered": {"rev-vdW-DF2": -0.61, "r²SCAN+rVV10": -0.74, "optB88-vdW": -0.69, "RPBE": 0.85, "range": "1.59 eV, 220% of their mean size (0.13 eV without RPBE)", "signs": "differ, but only by RPBE's"}}, "rates": {"about": "By transition-state theory, at kT/h over the highest in free energy of the top and the two sides, with no tunnelling, diffusion or count of equivalent paths. Where two fragments meet, a constant is per site, and is to be multiplied by both coverages. The adsorbate's atoms vibrate harmonically on a rigid slab, with imaginary modes and those under 50 cm⁻¹ raised to that, which understates the entropy of what is loosely bound. They leave out the layer's own vibrations and the entropy of its arrangements. The products apart have no energy here, so no rise to them is counted.", "°C": [200, 300, 400], "forward": {"rev-vdW-DF2_zero_point_change_to_the_top_eV": -0.01, "rev-vdW-DF2_prefactor_over_the_top_at_300_°C_per_s": "5.9e+11", "log10_rate_constant_per_s": {"rev-vdW-DF2": [11.0, 11.2, 11.2], "r²SCAN+rVV10": [11.7, 11.7, 11.7], "optB88-vdW": [10.6, 10.8, 10.9], "RPBE": [9.0, 9.5, 9.8], "range": [2.7, 2.2, 1.9], "range_without_RPBE": [1.1, 0.9, 0.8]}}, "from_the_gas": {"about": "Of an ideal gas that is trapped at every collision, and then either leaves or takes this step, on 15 sites a nm². It assumes a free way to where the path begins, which may be a ready hole in the layer, so the real chance may be orders of magnitude lower.", "collisions_per_site_and_s_at_10_Pa": [9400.0, 8500.0, 7900.0], "log10_chance_per_collision_if_the_way_in_is_free": {"rev-vdW-DF2": [0.0, -0.1, -0.2], "r²SCAN+rVV10": [0.0, 0.0, 0.0], "optB88-vdW": [0.0, 0.0, -0.1], "RPBE": [-13.7, -12.0, -10.7], "range": [13.7, 12.0, 10.7], "range_without_RPBE": [0.0, 0.1, 0.2]}}}, "in_rev-vdW-DF2": {"apart": {"SiH(CH3)3*": "H to 1 Mo", "H*": "H to 3 Mo"}, "along_the_path": {"before": {"eV_against_the_top_on_the_structures_mesh": -0.08, "parting_Si5–H6_Å": 1.55, "bonded": "H to 1 Mo"}, "top": {"eV_against_the_top_on_the_structures_mesh": 0.0, "parting_Si5–H6_Å": 1.61, "bonded": "Si to 1 Mo; H to 1 Mo"}, "after": {"eV_against_the_top_on_the_structures_mesh": -0.64, "parting_Si5–H6_Å": 2.92, "bonded": "Si to 2 Mo; H to 3 Mo"}}, "at_the_top": {"bonds_to_the_slab_Å": {"Si5–Mo(s)": [3.06], "H6–Mo(s)": [1.88]}, "own_bonds_Å": {"C1–Si5": 1.87, "Si5–H6": 1.61, "Si5–C7": 1.89, "Si5–C11": 1.88}, "bader_charge_e": -0.15, "bader_charges_e": {"C1": -0.71, "Si5": 2.61, "C7": -0.69, "C11": -0.71}, "work_function_eV": {"the_layer_alone": 3.47, "with_it": 3.42}, "wavenumbers_cm-1": "90i 43 78 82 121 135 173 197 221 228 242 259 372 596 670 680 693 727 746 794 827 848 973 1222 1227 1238 1375 1381 1402 1403 1415 1419 1689 2882 2920 2933 2953 2988 2993 3003 3023 3030", "to_the_nearest_spectators_Å": ["H4–H(l) 1.92", "H13–H(l) 2.11", "H4–H(l) 2.68"], "structure_Å": "C1 0.00 0.00 3.20; H2 0.03 -0.28 4.27; H3 -1.01 -0.17 2.81; H4 0.70 -0.66 2.65; Si5 0.57 1.77 3.01; H6 1.11 2.32 1.60; C7 2.26 1.82 3.85; H8 2.58 2.85 4.09; H9 3.03 1.36 3.22; H10 2.21 1.26 4.80; C11 -0.59 2.92 3.96; H12 -0.29 2.90 5.02; H13 -1.63 2.57 3.90; H14 -0.56 3.96 3.62; Mo(s) 0.13 2.16 0.00; H(l) -0.09 -2.41 2.73; H(l) -2.59 3.85 2.53; H(l) 3.31 -1.24 2.49"}}, "notes": ["Some of the clean face's values are from a cell of another width.", "The clean face's top is no saddle.", "In RPBE the reactant lies above the free molecule at this structure, so barriers and rates from that state mean little there."], "doubts": ["The barrier to getting through the layer from the gas has no estimate here, and may be what limits this step.", "Some of these results are doubtful; see the notes after them."], "notes_on_the_results": {"doubts": ["In rev-vdW-DF2 2 of 5 starts of SiH(CH3)3* didn't stay as they were. The lowest of those became Si(CH3)3* + H*, 0.55 eV below the given state, which may be short-lived."]}, "run_times": ["a search for a fragment's layers with the learned potential PET-MAD (190 atoms): 2,971 s on 16 vCPUs (AMD EPYC).", "anneals by molecular dynamics, and relaxations with a learned potential, and not DFT (140 atoms): 164 s on one shared H100.", "relaxations with a learned potential, and not DFT (140 atoms): 1 s on one shared H100.", "rev-vdW-DF2 relaxation of a slab in our DFT code, 4 runs (140 atoms): 162 to 389 s each on 16 vCPUs (AMD EPYC).", "rev-vdW-DF2 single point on a slab in our DFT code, with a search for lower electronic states, 3 runs (140 to 154 atoms): 88 to 1,569 s each on 16 vCPUs (AMD EPYC, Intel Xeon).", "a search for a fragment's poses with the learned potential PET-MAD (114 atoms): 666 s on 16 vCPUs (AMD EPYC).", "a search for a step's saddles with the learned potential PET-MAD, 2 runs (114 to 154 atoms): 2,406 to 3,266 s each on 16 vCPUs (AMD EPYC).", "a search for a fragment's poses among spectators with the learned potential PET-MAD (154 atoms): 708 s on 16 vCPUs (Intel Xeon).", "rev-vdW-DF2 search for a saddle and its ends in our DFT code, with the learned potential PET-MAD choosing the steps (154 atoms): 2,124 s on 16 vCPUs (AMD EPYC).", "r²SCAN+rVV10 single point on a slab in our DFT code, with a search for lower electronic states, 2 runs (140 to 154 atoms): 324 to 330 s each on 16 vCPUs (AMD EPYC).", "optB88-vdW single point on a slab in our DFT code, with a search for lower electronic states, 2 runs (140 to 154 atoms): 108 to 170 s each on 16 vCPUs (AMD EPYC, Intel Xeon).", "RPBE single point on a slab in our DFT code, with a search for lower electronic states, 2 runs (140 to 154 atoms): 78 to 163 s each on 16 vCPUs (AMD EPYC, Intel Xeon).", "rev-vdW-DF2 force constants of an adsorbate by finite differences in our DFT code, 3 runs (154 atoms): 894 to 1,592 s each on 16 vCPUs (AMD EPYC, Intel Xeon)."]}